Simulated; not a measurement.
{"material": "amorphous BeO on InP", "family": "amorphous insulators on silicon, germanium and other cubic channels", "design": {"channel": "InP", "host": "Be", "guest": null, "share": 0.5, "nitrogen": 0}, "what": "one periodic stack of amorphous BeO and InP(001), with two interfaces", "formula": "Be105In48O117P40", "method": "A stack is periodic, with two abrupt interfaces on InP(001), and has no native oxide, interlayer, hydrogen or fixed charge. Both of the channel's faces end in In. The insulator has just enough extra anions to take the electrons of the faces' cut bonds. The insulator was melted and quenched between the faces by the learned potential PET-MAD, with every mass set to 25 u, under restraints that keep the channel whole, its back bonds free of anions, the anions apart and the film unpolarised. Then r²SCAN relaxed it for up to about eight steps at one k-point, with the channel's inner planes held, and lined up the two sides by the potentials at their atoms. The insulator's edges are medians over 6 cells of the glass alone, which PET-MAD quenched and r²SCAN relaxed. They are from PBE0 with 1/ε∞ of exact exchange, in one snapshot of PET-MAD's zero-point and 300 K vibrations. The channel's edges are HSE06's at r²SCAN's lattice, with the valence edge raised as spin–orbit coupling raises r²SCAN's. The code is our DFT code, but for the channel's lattice and spin–orbit shift and the glass's ε∞, which are VASP's.", "check_against_measurements": {"summary": "This method failed its check, against internal photoemission from one group on 12 channels and photoemission from seven groups on silicon. Between channels, a change in the insulator's conduction edge over the channel's valence edge was 0.68 eV off (root mean square), where 0.5 was allowed and predicting no change gives 0.70. A change of insulator was 0.69 eV off for electrons, against 0.64, and 0.87 for holes, against 0.92. Without silica, both were about twice as far off as predicting no change. Against internal photoemission, the conduction edges of insulators other than silica lay 0.5 eV too low on silicon, on average, and 0.5 eV too high on germanium. Barriers for holes were 0.7 eV too high on average, and Al₂O₃'s and HfO₂'s on silicon 0.9 to 2.3 eV too high. Nine of the alloy channels weren't compared, SiGe among them. The channel's gap, which the barrier for electrons subtracts, is unchecked, as are the density, the permittivity and the bonds.", "properties": {}}, "caveats": ["The potential feels no long-range field, and it sets where the ions near the interface end up, and so the interface's dipole. Melting eight pairs again in r²SCAN moved their mean barriers by up to 0.7 eV, and the standard errors leave that out.", "A stack has a gap if r²SCAN gives it over 0.3 eV at its one k-point. The others are averaged in, and the mean is unsound if they are the majority.", "By our own rule, a cell is partly crystallised if its cations' strongest Bragg peak is over half a perfect crystal's. Glassy ones have 0.15 to 0.4 of it, and some lie between.", "The hybrid's gaps of these glasses can miss those of real films by about 2 eV either way. Silica's is 9.9 eV against a measured 8.9 (Afanas'ev and Stesmans, 2000)."], "this_stack": {"electron_barrier_ev": 4.282, "hole_barrier_ev": 2.724, "r2scan_gap_at_one_k_point_ev": 1.643}, "mean_of_all_stacks": {"electron_barrier_ev": 4.025, "hole_barrier_ev": 2.981, "percent_with_a_gap": 100.0}, "partly_crystallised": false, "strongest_bragg_peak_of_the_cations": 0.128, "mean_atom_of_the_channel_faces": {"bonds_to_insulator_anions": 2.125, "bonds_to_insulator_cations": 0.438, "bonds_along_the_face": 0.0, "share_with_under_four_bonds": 0.125}, "largest_force_left_ev_angstrom": 0.069, "quench_ps": 14.7, "structure_from_learned_potential": {"lattice_angstrom": [[11.81, 0.0, 0.0], [0.0, 11.81, 0.0], [0.0, 0.0, 31.932]], "sites_fractional": [["In", 0.0375, 0.0351, 0.4609], ["In", 0.2734, 0.2843, 0.4608], ["In", 0.0176, 0.5101, 0.4613], ["In", 0.2482, 0.74, 0.47], ["In", 0.4818, 0.9915, 0.4617], ["In", 0.7297, 0.2177, 0.4631], ["In", 0.5063, 0.501, 0.4554], ["In", 0.7422, 0.7151, 0.4571], ["P", 0.1277, 0.3755, 0.4154], ["P", 0.3717, 0.1293, 0.4161], ["P", 0.1305, 0.8755, 0.4195], ["P", 0.377, 0.6315, 0.4162], ["P", 0.6359, 0.3682, 0.4164], ["P", 0.8796, 0.1252, 0.4169], ["P", 0.6314, 0.8709, 0.4201], ["P", 0.8838, 0.6199, 0.4122], ["In", 0.0007, 0.2514, 0.3693], ["In", 0.2487, 0.9997, 0.3707], ["In", 0.0061, 0.7581, 0.3706], ["In", 0.2545, 0.5043, 0.3699], ["In", 0.5002, 0.2497, 0.3699], ["In", 0.7539, 0.9966, 0.3708], ["In", 0.5025, 0.7526, 0.3704], ["In", 0.7513, 0.4984, 0.3685], ["P", 0.125, 0.125, 0.3236], ["P", 0.375, 0.375, 0.3236], ["P", 0.125, 0.625, 0.3236], ["P", 0.375, 0.875, 0.3236], ["P", 0.625, 0.125, 0.3236], ["P", 0.875, 0.375, 0.3236], ["P", 0.625, 0.625, 0.3236], ["P", 0.875, 0.875, 0.3236], ["In", 0.0, 0.0, 0.2774], ["In", 0.25, 0.25, 0.2774], ["In", 0.0, 0.5, 0.2774], ["In", 0.25, 0.75, 0.2774], ["In", 0.5, 0.0, 0.2774], ["In", 0.75, 0.25, 0.2774], ["In", 0.5, 0.5, 0.2774], ["In", 0.75, 0.75, 0.2774], ["P", 0.125, 0.375, 0.2312], ["P", 0.375, 0.125, 0.2312], ["P", 0.125, 0.875, 0.2312], ["P", 0.375, 0.625, 0.2312], ["P", 0.625, 0.375, 0.2312], ["P", 0.875, 0.125, 0.2312], ["P", 0.625, 0.875, 0.2312], ["P", 0.875, 0.625, 0.2312], ["In", 0.0, 0.25, 0.1849], ["In", 0.25, 0.0, 0.1849], ["In", 0.0, 0.75, 0.1849], ["In", 0.25, 0.5, 0.1849], ["In", 0.5, 0.25, 0.1849], ["In", 0.75, 0.0, 0.1849], ["In", 0.5, 0.75, 0.1849], ["In", 0.75, 0.5, 0.1849], ["P", 0.125, 0.125, 0.1387], ["P", 0.375, 0.375, 0.1387], ["P", 0.125, 0.625, 0.1387], ["P", 0.375, 0.875, 0.1387], ["P", 0.625, 0.125, 0.1387], ["P", 0.875, 0.375, 0.1387], ["P", 0.625, 0.625, 0.1387], ["P", 0.875, 0.875, 0.1387], ["In", 0.0038, 0.0022, 0.0933], ["In", 0.248, 0.2516, 0.0935], ["In", 0.9998, 0.503, 0.0901], ["In", 0.2461, 0.7527, 0.0943], ["In", 0.4993, 0.0023, 0.0924], ["In", 0.7506, 0.2512, 0.0918], ["In", 0.509, 0.4897, 0.0915], ["In", 0.7533, 0.7453, 0.0924], ["P", 0.1374, 0.381, 0.0424], ["P", 0.3875, 0.1462, 0.0495], ["P", 0.134, 0.8859, 0.0482], ["P", 0.3684, 0.6169, 0.0517], ["P", 0.6339, 0.3677, 0.0413], ["P", 0.8861, 0.1319, 0.0455], ["P", 0.6307, 0.8742, 0.047], ["P", 0.8716, 0.623, 0.0408], ["In", 0.9858, 0.2819, 0.0009], ["In", 0.2824, 0.0076, 0.0047], ["In", 0.9906, 0.7754, 0.005], ["In", 0.2909, 0.4819, 0.9958], ["In", 0.5264, 0.2304, 0.9853], ["In", 0.764, 0.999, 0.0019], ["In", 0.5016, 0.7342, 0.0102], ["In", 0.7602, 0.4813, 0.9889], ["O", 0.3334, 0.1036, 0.8947], ["Be", 0.3803, 0.0993, 0.8476], ["Be", 0.3082, 0.6499, 0.8758], ["Be", 0.4433, 0.1039, 0.9202], ["Be", 0.7549, 0.7085, 0.5916], ["Be", 0.1728, 0.8147, 0.8614], ["O", 0.1138, 0.1069, 0.9184], ["Be", 0.5839, 0.215, 0.6792], ["O", 0.6247, 0.1015, 0.6947], ["O", 0.4531, 0.5757, 0.6024], ["O", 0.5279, 0.1242, 0.8423], ["Be", 0.8124, 0.5068, 0.5205], ["O", 0.931, 0.8741, 0.5933], ["O", 0.2836, 0.2208, 0.6531], ["Be", 0.555, 0.2431, 0.8691], ["O", 0.8071, 0.1086, 0.7409], ["O", 0.8736, 0.2857, 0.6998], ["Be", 0.9842, 0.8231, 0.746], ["Be", 0.8621, 0.0227, 0.7088], ["O", 0.4886, 0.345, 0.8472], ["O", 0.3315, 0.1971, 0.8176], ["Be", 0.3194, 0.9699, 0.6891], ["Be", 0.9172, 0.5314, 0.6336], ["Be", 0.8683, 0.2238, 0.7445], ["Be", 0.8606, 0.7626, 0.8564], ["Be", 0.1138, 0.467, 0.9224], ["Be", 0.6341, 0.0958, 0.9232], ["O", 0.1675, 0.3316, 0.5932], ["O", 0.3805, 0.6031, 0.6887], ["Be", 0.2893, 0.1148, 0.5177], ["O", 0.0823, 0.7082, 0.5713], ["Be", 0.3851, 0.3157, 0.8194], ["O", 0.809, 0.0625, 0.5722], ["Be", 0.7533, 0.1584, 0.8539], ["O", 0.881, 0.6663, 0.6062], ["Be", 0.2175, 0.7208, 0.5704], ["O", 0.809, 0.5566, 0.9247], ["Be", 0.6023, 0.3333, 0.7484], ["Be", 0.9019, 0.6356, 0.902], ["O", 0.9797, 0.0839, 0.6876], ["Be", 0.4466, 0.4484, 0.6043], ["Be", 0.8957, 0.8777, 0.9261], ["O", 0.4904, 0.6121, 0.9606], ["Be", 0.116, 0.5827, 0.6772], ["O", 0.5366, 0.9985, 0.9112], ["O", 0.9043, 0.4344, 0.5015], ["Be", 0.5234, 0.6673, 0.8494], ["O", 0.96, 0.695, 0.7461], ["Be", 0.2452, 0.3485, 0.7604], ["O", 0.2066, 0.0409, 0.6988], ["Be", 0.9128, 0.147, 0.5502], ["Be", 0.4423, 0.7019, 0.7711], ["Be", 0.522, 0.0278, 0.7167], ["O", 0.5185, 0.7533, 0.6315], ["O", 0.8761, 0.8949, 0.7429], ["Be", 0.9371, 0.5055, 0.8356], ["O", 0.351, 0.853, 0.6755], ["Be", 0.5583, 0.1268, 0.7947], ["O", 0.893, 0.4056, 0.8711], ["O", 0.1753, 0.6997, 0.6871], ["Be", 0.1192, 0.3861, 0.7015], ["O", 0.8713, 0.6267, 0.8477], ["O", 0.0953, 0.8731, 0.7312], ["Be", 0.5733, 0.8597, 0.5994], ["Be", 0.4668, 0.0648, 0.6395], ["O", 0.9848, 0.5686, 0.6753], ["Be", 0.3256, 0.495, 0.672], ["O", 0.1376, 0.0823, 0.6228], ["O", 0.9984, 0.4913, 0.5952], ["O", 0.2821, 0.727, 0.6121], ["Be", 0.9739, 0.2162, 0.6824], ["Be", 0.9496, 0.1913, 0.8205], ["Be", 0.4621, 0.7096, 0.9296], ["Be", 0.1551, 0.9837, 0.7399], ["O", 0.5804, 0.9057, 0.8388], ["Be", 0.2619, 0.114, 0.6234], ["O", 0.7988, 0.2235, 0.5222], ["Be", 0.3642, 0.5251, 0.8095], ["O", 0.1339, 0.9203, 0.5647], ["Be", 0.8063, 0.5192, 0.7622], ["O", 0.363, 0.0493, 0.6072], ["O", 0.2052, 0.0327, 0.7795], ["O", 0.6954, 0.2737, 0.8564], ["O", 0.4788, 0.6016, 0.809], ["Be", 0.0393, 0.8315, 0.5715], ["O", 0.2769, 0.5597, 0.8435], ["O", 0.208, 0.7209, 0.8939], ["O", 0.4596, 0.8207, 0.9557], ["Be", 0.9984, 0.6168, 0.5835], ["O", 0.7215, 0.6015, 0.7836], ["Be", 0.1692, 0.8429, 0.9297], ["O", 0.1214, 0.3907, 0.7498], ["O", 0.7125, 0.8347, 0.5884], ["Be", 0.7292, 0.5649, 0.6848], ["Be", 0.1699, 0.2892, 0.6383], ["O", 0.1264, 0.912, 0.887], ["Be", 0.1115, 0.0167, 0.5344], ["O", 0.4627, 0.828, 0.7779], ["Be", 0.7679, 0.3768, 0.8615], ["O", 0.7696, 0.6943, 0.7024], ["O", 0.7736, 0.4797, 0.7193], ["Be", 0.4868, 0.8519, 0.6658], ["O", 0.405, 0.8479, 0.4815], ["Be", 0.4655, 0.9025, 0.8171], ["Be", 0.5922, 0.4033, 0.8282], ["Be", 0.0259, 0.3515, 0.8653], ["Be", 0.4383, 0.4255, 0.528], ["Be", 0.2901, 0.1539, 0.7015], ["Be", 0.4003, 0.8169, 0.5286], ["Be", 0.7342, 0.6066, 0.8341], ["Be", 0.9103, 0.4608, 0.9201], ["O", 0.6727, 0.1148, 0.9697], ["O", 0.9519, 0.2761, 0.5676], ["O", 0.7122, 0.0593, 0.8819], ["O", 0.1972, 0.4762, 0.678], ["O", 0.1139, 0.6267, 0.7967], ["O", 0.8775, 0.8864, 0.9744], ["O", 0.5984, 0.1138, 0.4858], ["Be", 0.5346, 0.137, 0.5271], ["O", 0.9951, 0.0673, 0.523], ["Be", 0.5075, 0.6093, 0.6985], ["O", 0.8124, 0.8671, 0.8312], ["O", 0.5398, 0.5087, 0.5208], ["Be", 0.135, 0.9568, 0.6103], ["O", 0.9246, 0.4972, 0.7834], ["Be", 0.7157, 0.4645, 0.6024], ["Be", 0.8254, 0.834, 0.6971], ["O", 0.3659, 0.975, 0.8299], ["Be", 0.6773, 0.1181, 0.7416], ["O", 0.8954, 0.3849, 0.9624], ["Be", 0.6512, 0.9727, 0.6731], ["Be", 0.0032, 0.6068, 0.7749], ["O", 0.6866, 0.4846, 0.857], ["O", 0.9419, 0.2696, 0.7812], ["O", 0.4134, 0.4071, 0.653], ["Be", 0.267, 0.15, 0.7806], ["O", 0.4301, 0.3925, 0.9741], ["O", 0.8933, 0.7664, 0.9023], ["O", 0.7631, 0.4372, 0.5569], ["O", 0.2419, 0.9414, 0.9485], ["O", 0.2544, 0.2388, 0.5238], ["O", 0.0769, 0.292, 0.6713], ["Be", 0.131, 0.6491, 0.9292], ["Be", 0.5706, 0.265, 0.5999], ["O", 0.9476, 0.7864, 0.6746], ["Be", 0.8119, 0.9338, 0.5862], ["Be", 0.9217, 0.7814, 0.6269], ["O", 0.6509, 0.7009, 0.8503], ["Be", 0.0852, 0.8128, 0.686], ["Be", 0.5126, 0.4827, 0.9567], ["Be", 0.0437, 0.0085, 0.8987], ["Be", 0.5688, 0.8831, 0.7556], ["O", 0.0974, 0.7542, 0.9559], ["O", 0.6835, 0.8188, 0.7721], ["Be", 0.7276, 0.1498, 0.5548], ["Be", 0.2458, 0.792, 0.6517], ["O", 0.4082, 0.0675, 0.6924], ["Be", 0.67, 0.8196, 0.8276], ["O", 0.7793, 0.9446, 0.6772], ["Be", 0.2673, 0.3198, 0.562], ["O", 0.8556, 0.1075, 0.8318], ["O", 0.4335, 0.6839, 0.8839], ["O", 0.4738, 0.8782, 0.5627], ["Be", 0.3987, 0.2793, 0.6484], ["O", 0.6025, 0.1877, 0.5635], ["Be", 0.0369, 0.3648, 0.585], ["Be", 0.2315, 0.0403, 0.914], ["O", 0.2077, 0.8211, 0.8156], ["Be", 0.0957, 0.0491, 0.6689], ["O", 0.5898, 0.3329, 0.6983], ["O", 0.4149, 0.0762, 0.5279], ["Be", 0.0965, 0.2178, 0.896], ["O", 0.5928, 0.4291, 0.78], ["O", 0.0378, 0.2239, 0.8533], ["O", 0.5656, 0.0235, 0.764], ["Be", 0.5883, 0.0106, 0.866], ["O", 0.0167, 0.559, 0.9132], ["Be", 0.211, 0.7129, 0.7891], ["O", 0.5964, 0.5548, 0.6682], ["O", 0.7977, 0.4729, 0.6443], ["O", 0.6685, 0.6052, 0.5898], ["O", 0.0658, 0.4423, 0.8323], ["O", 0.6321, 0.4534, 0.9415], ["Be", 0.288, 0.6701, 0.7136], ["Be", 0.6892, 0.7, 0.7474], ["Be", 0.834, 0.0024, 0.8623], ["O", 0.1375, 0.8778, 0.6475], ["Be", 0.2584, 0.9409, 0.8084], ["O", 0.4309, 0.0571, 0.9697], ["O", 0.1982, 0.0384, 0.4983], ["Be", 0.4745, 0.9457, 0.9472], ["Be", 0.9179, 0.6681, 0.7003], ["Be", 0.4039, 0.69, 0.6141], ["O", 0.5536, 0.6509, 0.7399], ["O", 0.2974, 0.7355, 0.5328], ["O", 0.6204, 0.2171, 0.768], ["Be", 0.695, 0.513, 0.9064], ["O", 0.1135, 0.6359, 0.4812], ["O", 0.3913, 0.3939, 0.4841], ["O", 0.3103, 0.6749, 0.7604], ["O", 0.2748, 0.2286, 0.7405], ["Be", 0.5848, 0.56, 0.7773], ["O", 0.3339, 0.4084, 0.7888], ["Be", 0.86, 0.3396, 0.5401], ["Be", 0.1574, 0.5342, 0.8259], ["O", 0.3888, 0.375, 0.5688], ["O", 0.5565, 0.9649, 0.6337], ["Be", 0.7988, 0.8769, 0.7812], ["Be", 0.4168, 0.9939, 0.568], ["Be", 0.5667, 0.6236, 0.6225], ["Be", 0.6461, 0.5596, 0.5424], ["O", 0.9179, 0.9831, 0.8993], ["O", 0.7387, 0.6138, 0.5094], ["O", 0.0933, 0.3451, 0.9108], ["O", 0.5388, 0.2047, 0.9178], ["Be", 0.822, 0.3983, 0.6871], ["O", 0.5602, 0.8971, 0.7045], ["O", 0.5053, 0.2038, 0.638], ["O", 0.5968, 0.3896, 0.6132], ["Be", 0.016, 0.3842, 0.7814], ["Be", 0.5606, 0.4212, 0.6624], ["O", 0.2047, 0.5383, 0.9441]]}, "structure_after_r2scan": {"lattice_angstrom": [[11.81, 0.0, 0.0], [0.0, 11.81, 0.0], [0.0, 0.0, 31.932]], "sites_fractional": [["In", 0.0271, 0.0384, 0.4602], ["In", 0.2646, 0.2839, 0.4594], ["In", 0.0077, 0.5088, 0.4618], ["In", 0.2392, 0.7374, 0.4695], ["In", 0.4746, 0.9903, 0.4615], ["In", 0.7179, 0.2162, 0.4622], ["In", 0.5006, 0.4997, 0.456], ["In", 0.7332, 0.7188, 0.4571], ["P", 0.1187, 0.3756, 0.4148], ["P", 0.366, 0.1291, 0.4159], ["P", 0.1228, 0.875, 0.4204], ["P", 0.3723, 0.6307, 0.4164], ["P", 0.6312, 0.3701, 0.4163], ["P", 0.8712, 0.1267, 0.4163], ["P", 0.6253, 0.8726, 0.4194], ["P", 0.8781, 0.6235, 0.4132], ["In", 0.9973, 0.2487, 0.3688], ["In", 0.2452, 0.9967, 0.3711], ["In", 0.0037, 0.7564, 0.3703], ["In", 0.2514, 0.5015, 0.3703], ["In", 0.4977, 0.2484, 0.37], ["In", 0.7508, 0.9947, 0.3702], ["In", 0.4994, 0.7498, 0.3702], ["In", 0.7505, 0.4981, 0.3688], ["P", 0.125, 0.125, 0.3236], ["P", 0.375, 0.375, 0.3236], ["P", 0.125, 0.625, 0.3236], ["P", 0.375, 0.875, 0.3236], ["P", 0.625, 0.125, 0.3236], ["P", 0.875, 0.375, 0.3236], ["P", 0.625, 0.625, 0.3236], ["P", 0.875, 0.875, 0.3236], ["In", 0.0, 0.0, 0.2774], ["In", 0.25, 0.25, 0.2774], ["In", 0.0, 0.5, 0.2774], ["In", 0.25, 0.75, 0.2774], ["In", 0.5, 0.0, 0.2774], ["In", 0.75, 0.25, 0.2774], ["In", 0.5, 0.5, 0.2774], ["In", 0.75, 0.75, 0.2774], ["P", 0.125, 0.375, 0.2312], ["P", 0.375, 0.125, 0.2312], ["P", 0.125, 0.875, 0.2312], ["P", 0.375, 0.625, 0.2312], ["P", 0.625, 0.375, 0.2312], ["P", 0.875, 0.125, 0.2312], ["P", 0.625, 0.875, 0.2312], ["P", 0.875, 0.625, 0.2312], ["In", 0.0, 0.25, 0.1849], ["In", 0.25, 0.0, 0.1849], ["In", 0.0, 0.75, 0.1849], ["In", 0.25, 0.5, 0.1849], ["In", 0.5, 0.25, 0.1849], ["In", 0.75, 0.0, 0.1849], ["In", 0.5, 0.75, 0.1849], ["In", 0.75, 0.5, 0.1849], ["P", 0.125, 0.125, 0.1387], ["P", 0.375, 0.375, 0.1387], ["P", 0.125, 0.625, 0.1387], ["P", 0.375, 0.875, 0.1387], ["P", 0.625, 0.125, 0.1387], ["P", 0.875, 0.375, 0.1387], ["P", 0.625, 0.625, 0.1387], ["P", 0.875, 0.875, 0.1387], ["In", 0.0014, 0.0039, 0.0932], ["In", 0.2458, 0.2537, 0.0933], ["In", 0.9971, 0.5036, 0.0896], ["In", 0.2458, 0.752, 0.0945], ["In", 0.4968, 0.0042, 0.092], ["In", 0.7504, 0.2515, 0.0914], ["In", 0.5049, 0.4925, 0.0914], ["In", 0.7507, 0.747, 0.0919], ["P", 0.1285, 0.3767, 0.0417], ["P", 0.3861, 0.15, 0.0494], ["P", 0.1291, 0.8822, 0.0492], ["P", 0.363, 0.616, 0.0507], ["P", 0.6265, 0.3665, 0.0425], ["P", 0.8837, 0.1315, 0.0441], ["P", 0.6245, 0.8734, 0.046], ["P", 0.8651, 0.6213, 0.0407], ["In", 0.9806, 0.279, 0.9962], ["In", 0.2738, 0.0073, 0.0081], ["In", 0.9805, 0.7764, 0.006], ["In", 0.2765, 0.4814, 0.996], ["In", 0.5188, 0.2378, 0.9855], ["In", 0.7554, 0.002, 0.002], ["In", 0.4961, 0.7326, 0.0087], ["In", 0.7481, 0.48, 0.9901], ["O", 0.3162, 0.1045, 0.8975], ["Be", 0.3571, 0.0964, 0.8493], ["Be", 0.2863, 0.6408, 0.8749], ["Be", 0.427, 0.0992, 0.9228], ["Be", 0.732, 0.7105, 0.5917], ["Be", 0.1483, 0.8084, 0.8629], ["O", 0.0916, 0.1081, 0.9171], ["Be", 0.5561, 0.2171, 0.68], ["O", 0.5992, 0.1037, 0.6955], ["O", 0.4274, 0.5839, 0.6011], ["O", 0.5052, 0.1222, 0.8432], ["Be", 0.797, 0.51, 0.519], ["O", 0.9088, 0.879, 0.5936], ["O", 0.2613, 0.2226, 0.653], ["Be", 0.5299, 0.2403, 0.87], ["O", 0.783, 0.111, 0.7404], ["O", 0.8521, 0.2875, 0.6993], ["Be", 0.9608, 0.8243, 0.7466], ["Be", 0.8385, 0.0259, 0.7079], ["O", 0.4649, 0.3426, 0.848], ["O", 0.3081, 0.1928, 0.8187], ["Be", 0.2957, 0.9717, 0.6896], ["Be", 0.8975, 0.5358, 0.6336], ["Be", 0.8452, 0.2255, 0.7436], ["Be", 0.8395, 0.7622, 0.8569], ["Be", 0.0931, 0.4661, 0.9231], ["Be", 0.6178, 0.0948, 0.9238], ["O", 0.1452, 0.3336, 0.5927], ["O", 0.3579, 0.6048, 0.6887], ["Be", 0.2728, 0.1182, 0.5171], ["O", 0.0601, 0.7143, 0.5702], ["Be", 0.3627, 0.3109, 0.8198], ["O", 0.788, 0.0653, 0.5716], ["Be", 0.7303, 0.1593, 0.8522], ["O", 0.8597, 0.6704, 0.6059], ["Be", 0.1958, 0.7301, 0.5691], ["O", 0.7885, 0.5564, 0.9258], ["Be", 0.5754, 0.3332, 0.749], ["Be", 0.8817, 0.6347, 0.9027], ["O", 0.9564, 0.0846, 0.687], ["Be", 0.3949, 0.463, 0.603], ["Be", 0.8779, 0.8768, 0.9263], ["O", 0.4919, 0.6116, 0.9586], ["Be", 0.0938, 0.5864, 0.6772], ["O", 0.5214, 0.9957, 0.9121], ["O", 0.8887, 0.4351, 0.5014], ["Be", 0.4999, 0.6631, 0.849], ["O", 0.9375, 0.696, 0.7462], ["Be", 0.2221, 0.3461, 0.7603], ["O", 0.1832, 0.0422, 0.6992], ["Be", 0.8928, 0.1517, 0.5492], ["Be", 0.4171, 0.7006, 0.771], ["Be", 0.497, 0.0278, 0.7173], ["O", 0.4968, 0.7573, 0.6316], ["O", 0.8526, 0.8955, 0.7435], ["Be", 0.9147, 0.5063, 0.8354], ["O", 0.3268, 0.8548, 0.6759], ["Be", 0.5327, 0.125, 0.7952], ["O", 0.8707, 0.4048, 0.8718], ["O", 0.1523, 0.7043, 0.6856], ["Be", 0.0961, 0.388, 0.701], ["O", 0.8492, 0.626, 0.8483], ["O", 0.0713, 0.8741, 0.7313], ["Be", 0.5538, 0.8639, 0.5999], ["Be", 0.4441, 0.0672, 0.6395], ["O", 0.9631, 0.5715, 0.6757], ["Be", 0.3021, 0.497, 0.673], ["O", 0.1155, 0.0875, 0.6229], ["O", 0.979, 0.4965, 0.5952], ["O", 0.2591, 0.7361, 0.6112], ["Be", 0.9516, 0.217, 0.6814], ["Be", 0.9267, 0.1921, 0.8196], ["Be", 0.4467, 0.705, 0.9286], ["Be", 0.1327, 0.9836, 0.7402], ["O", 0.5591, 0.9057, 0.8394], ["Be", 0.2407, 0.1162, 0.6231], ["O", 0.7806, 0.2269, 0.5219], ["Be", 0.346, 0.515, 0.8107], ["O", 0.1107, 0.9252, 0.5646], ["Be", 0.7829, 0.519, 0.7621], ["O", 0.3409, 0.0513, 0.6068], ["O", 0.1846, 0.03, 0.7799], ["O", 0.6725, 0.2752, 0.8545], ["O", 0.4548, 0.5978, 0.8086], ["Be", 0.016, 0.8371, 0.5711], ["O", 0.2568, 0.5487, 0.8432], ["O", 0.1837, 0.7077, 0.891], ["O", 0.4381, 0.8152, 0.9553], ["Be", 0.9774, 0.6219, 0.5831], ["O", 0.6986, 0.601, 0.7839], ["Be", 0.1434, 0.8551, 0.9337], ["O", 0.0982, 0.3891, 0.7496], ["O", 0.6917, 0.8379, 0.5894], ["Be", 0.7058, 0.5672, 0.6848], ["Be", 0.1447, 0.2842, 0.637], ["O", 0.1005, 0.9039, 0.8897], ["Be", 0.0917, 0.0223, 0.5343], ["O", 0.4412, 0.825, 0.7799], ["Be", 0.7464, 0.377, 0.8616], ["O", 0.7462, 0.6955, 0.7026], ["O", 0.7491, 0.4799, 0.7192], ["Be", 0.463, 0.8534, 0.6661], ["O", 0.3965, 0.8479, 0.4811], ["Be", 0.4426, 0.9013, 0.8185], ["Be", 0.573, 0.396, 0.8292], ["Be", 0.0022, 0.3524, 0.8652], ["Be", 0.4228, 0.4257, 0.5271], ["Be", 0.2663, 0.1549, 0.7015], ["Be", 0.3856, 0.8218, 0.5282], ["Be", 0.7109, 0.6054, 0.8346], ["Be", 0.8904, 0.4607, 0.9206], ["O", 0.6604, 0.1158, 0.9697], ["O", 0.9305, 0.2805, 0.5681], ["O", 0.692, 0.0619, 0.8817], ["O", 0.1742, 0.48, 0.679], ["O", 0.0932, 0.6253, 0.7962], ["O", 0.8671, 0.8859, 0.9748], ["O", 0.5871, 0.1138, 0.487], ["Be", 0.5171, 0.1409, 0.5266], ["O", 0.9769, 0.0739, 0.5222], ["Be", 0.4851, 0.6094, 0.6982], ["O", 0.7908, 0.8652, 0.8315], ["O", 0.5254, 0.5072, 0.5217], ["Be", 0.1104, 0.9629, 0.6097], ["O", 0.9017, 0.4981, 0.7831], ["Be", 0.6993, 0.4622, 0.6033], ["Be", 0.8007, 0.8359, 0.6978], ["O", 0.3415, 0.9711, 0.8325], ["Be", 0.6539, 0.1215, 0.7414], ["O", 0.8802, 0.3849, 0.9627], ["Be", 0.6275, 0.9748, 0.6735], ["Be", 0.9817, 0.6068, 0.7745], ["O", 0.6649, 0.4839, 0.8584], ["O", 0.9165, 0.2712, 0.7808], ["O", 0.387, 0.4119, 0.6499], ["Be", 0.2454, 0.147, 0.7809], ["O", 0.4181, 0.3953, 0.9754], ["O", 0.8726, 0.7654, 0.903], ["O", 0.7427, 0.4436, 0.5557], ["O", 0.212, 0.9539, 0.9521], ["O", 0.2349, 0.2416, 0.5225], ["O", 0.0541, 0.2939, 0.6705], ["Be", 0.1168, 0.6491, 0.929], ["Be", 0.5561, 0.2648, 0.6014], ["O", 0.9234, 0.7892, 0.6746], ["Be", 0.7896, 0.938, 0.5863], ["Be", 0.8975, 0.7858, 0.627], ["O", 0.6266, 0.6995, 0.8501], ["Be", 0.0603, 0.8161, 0.6858], ["Be", 0.5032, 0.4807, 0.957], ["Be", 0.0231, 0.0064, 0.8985], ["Be", 0.5442, 0.8824, 0.7563], ["O", 0.0881, 0.7535, 0.9572], ["O", 0.6604, 0.8188, 0.7724], ["Be", 0.7071, 0.1524, 0.5537], ["Be", 0.2211, 0.7977, 0.6512], ["O", 0.3846, 0.0688, 0.6923], ["Be", 0.6464, 0.8177, 0.8276], ["O", 0.7553, 0.9465, 0.6775], ["Be", 0.242, 0.3242, 0.56], ["O", 0.8338, 0.1075, 0.8312], ["O", 0.411, 0.677, 0.8839], ["O", 0.4566, 0.8834, 0.5627], ["Be", 0.3752, 0.2829, 0.647], ["O", 0.5832, 0.1904, 0.5637], ["Be", 0.0155, 0.3696, 0.5848], ["Be", 0.2125, 0.0511, 0.918], ["O", 0.1804, 0.8209, 0.8167], ["Be", 0.0729, 0.0454, 0.6688], ["O", 0.5579, 0.3349, 0.6994], ["O", 0.398, 0.0806, 0.5277], ["Be", 0.0741, 0.218, 0.8945], ["O", 0.5728, 0.4273, 0.7814], ["O", 0.0157, 0.2256, 0.8521], ["O", 0.5368, 0.0223, 0.7648], ["Be", 0.5681, 0.0099, 0.8664], ["O", 0.9955, 0.5572, 0.9144], ["Be", 0.1861, 0.7159, 0.7883], ["O", 0.5733, 0.5559, 0.6673], ["O", 0.7806, 0.4765, 0.6444], ["O", 0.6471, 0.6073, 0.5902], ["O", 0.0422, 0.4434, 0.8326], ["O", 0.6201, 0.44, 0.9427], ["Be", 0.266, 0.677, 0.7121], ["Be", 0.6654, 0.6998, 0.7478], ["Be", 0.8125, 0.0044, 0.8627], ["O", 0.1115, 0.8863, 0.648], ["Be", 0.2344, 0.9386, 0.8098], ["O", 0.4161, 0.0466, 0.9708], ["O", 0.181, 0.0408, 0.4989], ["Be", 0.4592, 0.9392, 0.9474], ["Be", 0.8954, 0.6704, 0.7002], ["Be", 0.3819, 0.7003, 0.6125], ["O", 0.5308, 0.6493, 0.74], ["O", 0.2795, 0.7456, 0.5329], ["O", 0.5942, 0.2163, 0.7686], ["Be", 0.6758, 0.5087, 0.9079], ["O", 0.121, 0.6166, 0.4838], ["O", 0.3868, 0.3875, 0.4827], ["O", 0.2853, 0.6834, 0.7589], ["O", 0.2516, 0.2263, 0.7412], ["Be", 0.5621, 0.5577, 0.7777], ["O", 0.314, 0.4022, 0.7882], ["Be", 0.8418, 0.3429, 0.5391], ["Be", 0.1361, 0.5324, 0.8255], ["O", 0.3587, 0.386, 0.5668], ["O", 0.5348, 0.9689, 0.634], ["Be", 0.7759, 0.8764, 0.7816], ["Be", 0.3983, 0.9987, 0.5677], ["Be", 0.5432, 0.6252, 0.6216], ["Be", 0.6341, 0.553, 0.5433], ["O", 0.8963, 0.984, 0.8996], ["O", 0.724, 0.6165, 0.5092], ["O", 0.0708, 0.3431, 0.9114], ["O", 0.5206, 0.2022, 0.9191], ["Be", 0.8018, 0.4011, 0.6868], ["O", 0.5359, 0.8976, 0.7049], ["O", 0.4814, 0.2061, 0.638], ["O", 0.5932, 0.382, 0.6162], ["Be", 0.9918, 0.3843, 0.7805], ["Be", 0.5423, 0.4218, 0.661], ["O", 0.1857, 0.5353, 0.9449]]}, "definitions": "The barrier for holes is the channel's valence edge less the insulator's, and that for electrons is the insulator's conduction edge less the channel's. By our own rule, the glass's valence edge passes over one filled level for every 20 anions, which in oxides usually puts it 0.2 to 0.7 eV under the highest, and with nitrogen can put it further. Its conduction edge passes over up to as many empty levels that are spread over fewer than ten atoms.", "run_times": ["r²SCAN and HSE06 on the channel's crystal in our DFT code (8 atoms): 28 s on 16 vCPUs (AMD EPYC).", "melt, quench and vibrations of the glass with PET-MAD, 6 runs (152 atoms): 3,662 to 5,825 s each on 4 vCPUs (AMD EPYC).", "r²SCAN relaxation of the glass in our DFT code, 6 runs (152 atoms): 61 to 230 s each on 16 vCPUs (AMD EPYC, Intel Xeon).", "levels of the glass in our DFT code, once with HSE06 and twice with dielectric-dependent PBE0, 6 runs (152 atoms): 126 to 235 s each on 16 vCPUs (AMD EPYC, Intel Xeon).", "melt and quench of the insulator on the channel with PET-MAD, 10 runs (310 atoms): 820 to 2,294 s each on 16 vCPUs (AMD EPYC, Intel Xeon).", "r²SCAN relaxation of the stack in our DFT code, 10 runs (310 atoms): 160 to 337 s each on 16 vCPUs (AMD EPYC, Intel Xeon)."]}